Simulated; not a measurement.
{"series": "Ions by the loss of L from Ir(C5Me5)L (L neutral), in the gas", "what_changes": "the ligand L", "about": "These values are gathered from the members' own records, and the series may have further members that aren't given here. A pair of members is compared in the methods that have both. The methods disagree on it if two put it in opposite orders, each by more than any stated margin, and it's otherwise too close to tell if one is within that margin. Signs are counted likewise. A percentage is null where the mean size is within the margin. Agreement between methods doesn't show that they're right.", "quantities": [{"quantity": "the threshold at 0 K of dissociative ionisation, in eV", "methods_and_checks": ["A threshold is the least energy that an electron has to bring for the parts at rest, with no barrier or resonance calculated, and a negative one means that the step gives out energy. Single points in PySCF, in a triple-zeta basis with diffuse functions (quadruple zeta for CCSD(T)), on ωB97X-D3(BJ) structures, with a shared spin–orbit shift and, unless the value is vertical, zero-point energy. A member may never have been made. Each ion has the lowest form that any start reached. Other isomers weren't searched for, and may lie lower. The check that follows covers only the members that are marked as within it. On 16 measured thresholds of dissociative ionisation (of halomethanes, three hydrides and three carbonyls), ωB97M-V is off by a mean of 0.25 eV (2.1%), which passes the limit of 3% that was set beforehand, as do its trends."], "members": [{"member": "e⁻ + Ir(C5Me5)(cod) → Ir(C5Me5)⁺ + cod + 2 e⁻ (L = cod, 1,5-cyclooctadiene)", "ωB97M-V": 10.86, "PBE0-D3(BJ)": 10.92, "r²SCAN-D4": 10.84, "B2GP-PLYP-D3(BJ)": 11.19}, {"member": "e⁻ + Ir(C5Me5)(C2H4) → Ir(C5Me5)⁺ + C2H4 + 2 e⁻ (L = C2H4, ethylene)", "ωB97M-V": 8.62, "PBE0-D3(BJ)": 8.73, "r²SCAN-D4": 8.71, "B2GP-PLYP-D3(BJ)": 8.77}, {"member": "e⁻ + Ir(C5Me5)(CO) → Ir(C5Me5)⁺ + CO + 2 e⁻ (L = CO, carbonyl)", "note": "The singlet of Ir(C5Me5)(CO) lies too close to its triplet to be sure of its spin.", "ωB97M-V": 8.44, "PBE0-D3(BJ)": 8.76, "r²SCAN-D4": 8.97, "B2GP-PLYP-D3(BJ)": 8.66}], "agreement": {"margin": 0.05, "all methods": {"on_each_member's_sign": {"agree": 3, "disagree": 0}, "on_each_pair's_order": {"agree": 2, "disagree": 1}}, "PBE0-D3(BJ) against ωB97M-V": {"on_each_member's_sign": {"agree": 3, "disagree": 0}, "on_each_pair's_order": {"agree": 2, "disagree": 0, "too_close_to_tell": 1}, "mean_difference": 0.163, "mean_absolute_difference_as_percent_of_the_mean_size": 1.8, "mean_absolute_difference_in_changes_between_members_as_percent_of_their_mean_size": 10.7}, "r²SCAN-D4 against ωB97M-V": {"on_each_member's_sign": {"agree": 3, "disagree": 0}, "on_each_pair's_order": {"agree": 2, "disagree": 1}, "mean_difference": 0.2, "mean_absolute_difference_as_percent_of_the_mean_size": 2.3, "mean_absolute_difference_in_changes_between_members_as_percent_of_their_mean_size": 22.7}, "B2GP-PLYP-D3(BJ) against ωB97M-V": {"on_each_member's_sign": {"agree": 3, "disagree": 0}, "on_each_pair's_order": {"agree": 3, "disagree": 0}, "mean_difference": 0.233, "mean_absolute_difference_as_percent_of_the_mean_size": 2.5, "mean_absolute_difference_in_changes_between_members_as_percent_of_their_mean_size": 7.4}}}, {"quantity": "the threshold at 0 K of dissociative attachment, with the electron on what remains, in eV", "methods_and_checks": ["A threshold is the least energy that an electron has to bring for the parts at rest, with no barrier or resonance calculated, and a negative one means that the step gives out energy. Single points in PySCF, in a triple-zeta basis with diffuse functions (quadruple zeta for CCSD(T)), on ωB97X-D3(BJ) structures, with a shared spin–orbit shift and, unless the value is vertical, zero-point energy. A member may never have been made. Each ion has the lowest form that any start reached. Other isomers weren't searched for, and may lie lower. Thresholds of attachment aren't checked against measurements."], "members": [{"member": "e⁻ + Ir(C5Me5)(cod) → Ir(C5Me5)⁻ + cod (L = cod, 1,5-cyclooctadiene)", "ωB97M-V": 4.31, "PBE0-D3(BJ)": 4.43, "r²SCAN-D4": 4.21, "B2GP-PLYP-D3(BJ)": 4.76}, {"member": "e⁻ + Ir(C5Me5)(C2H4) → Ir(C5Me5)⁻ + C2H4 (L = C2H4, ethylene)", "ωB97M-V": 2.07, "PBE0-D3(BJ)": 2.23, "r²SCAN-D4": 2.08, "B2GP-PLYP-D3(BJ)": 2.34}, {"member": "e⁻ + Ir(C5Me5)(CO) → Ir(C5Me5)⁻ + CO (L = CO, carbonyl)", "note": "ωB97M-V lies 0.34 eV outside the other functionals' range for this value, so the main value is unsure. In smaller compounds of transition metals where it did so, CCSD(T) usually lay towards the others. The singlet of Ir(C5Me5)(CO) lies too close to its triplet to be sure of its spin.", "ωB97M-V": 1.89, "PBE0-D3(BJ)": 2.26, "r²SCAN-D4": 2.34, "B2GP-PLYP-D3(BJ)": 2.23}], "agreement": {"margin": 0.05, "all methods": {"on_each_member's_sign": {"agree": 3, "disagree": 0}, "on_each_pair's_order": {"agree": 2, "disagree": 1}}, "PBE0-D3(BJ) against ωB97M-V": {"on_each_member's_sign": {"agree": 3, "disagree": 0}, "on_each_pair's_order": {"agree": 2, "disagree": 0, "too_close_to_tell": 1}, "mean_difference": 0.217, "mean_absolute_difference_as_percent_of_the_mean_size": 7.9, "mean_absolute_difference_in_changes_between_members_as_percent_of_their_mean_size": 10.3}, "r²SCAN-D4 against ωB97M-V": {"on_each_member's_sign": {"agree": 3, "disagree": 0}, "on_each_pair's_order": {"agree": 2, "disagree": 1}, "mean_difference": 0.12, "mean_absolute_difference_as_percent_of_the_mean_size": 6.8, "mean_absolute_difference_in_changes_between_members_as_percent_of_their_mean_size": 22.7}, "B2GP-PLYP-D3(BJ) against ωB97M-V": {"on_each_member's_sign": {"agree": 3, "disagree": 0}, "on_each_pair's_order": {"agree": 3, "disagree": 0}, "mean_difference": 0.353, "mean_absolute_difference_as_percent_of_the_mean_size": 12.8, "mean_absolute_difference_in_changes_between_members_as_percent_of_their_mean_size": 7.4}}}]}